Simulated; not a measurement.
{"material": "amorphous SiO₂/largely crystalline HfO₂ with an oxide layer of 50% Mo and 50% Y", "family": "dipole layers between amorphous silica and largely crystalline hafnia", "design": {"dopant": "Y", "codopant": "Mo", "share": 50}, "added_cations_1e14_per_cm2": {"Mo": 3.63, "Y": 3.63}, "method": "Learned potentials made this structure. NEP89 quenched the two films, and PET-MAD relaxed them, and then, with every mass set to 25 u, melted the middle of the stack at 5000 K, held it at 3200 K for 4.5 ps, cooled it to 1400 K in 9 ps and then to 100 K, and relaxed it. r²SCAN at 500 eV (PAW, Γ point, dipole correction) then relaxed it for up to 12 steps, towards 0.12 eV/Å. Atoms tagged 0 stayed where the potentials put them, and those tagged 2 moved as one body. The undoped stacks' and crystalline oxides' values were calculated beforehand in the DFT code, with the same PAW files. A threshold shift is the vacuum step of a blank, which is the same stack with a layer of HfO₂, less this stack's.", "check_against_measurements": "This method missed its check: for six elements, differences between mean shifts were 0.32 V off, where 0.25 was allowed and predicting no change gives 0.44. That supports a large change's direction, and not its size. The other quantities are unchecked. No measured shift was compared for Mo. Measured with Y alone, in other stacks: −0.14 V for 0.1 nm of its oxide, and −0.22 V for 0.7 nm (Zheng et al., IEEE Transactions on Electron Devices, 2022).", "limits": "There is no silicon channel, gate metal or fixed charge, and the layer was put at the interface by hand. The potentials have no explicit long-range electrostatics. PET-MAD's energies favour large dipoles more than r²SCAN's do, so it probably exaggerates differences between layers. The slab's free faces can set its gap. The melt's height is fixed by an assumed volume for each oxide, which the added thickness mostly repeats.", "note": "This is one small glass. Its step scatters from glass to glass by 0.6 to 1.2 V, depending on the layer, so only the mean of many is a prediction. A state's shares are as the DFT code divides it among the atoms, and another division would give other shares.", "zero_of_the_shifts": "The blank only adds HfO₂ to HfO₂, which should shift nothing, yet its vacuum step lies 0.26 ± 0.05 V from that of the stack with no layer, for an unknown cause. So the zero of these shifts is unsure by about that much, and those from the blank were mostly more negative than the measured ones. This layer's mean shift is negative from the blank and positive from the stack with no layer, so the calculation doesn't show which way it moves a threshold.", "threshold_shift_of_all_cells_V": {"mean": -0.226, "standard_error": 0.074, "cells": 128, "mean_from_the_stack_with_no_layer": 0.039}, "r2SCAN": {"vacuum_step_hafnia_less_silica_eV": -1.322, "slab_gap_eV": 2.082, "highest_filled_state_shares": {"O": 0.96, "Si": 0.0, "Hf": 0.04, "Y": 0.0, "Mo": 0.0}, "lowest_empty_state_shares": {"O": 0.39, "Si": 0.0, "Hf": 0.04, "Y": 0.01, "Mo": 0.56}, "threshold_shift_V": -0.573, "largest_force_left_eV_per_angstrom": 0.085, "dopants": {"Mo": {"effective_coordination_number": 4.43, "oxygen_bond_angstrom": 1.825, "share_of_its_oxygens_on_Si": 0.2, "share_of_its_oxygens_on_Hf": 0.5}, "Y": {"effective_coordination_number": 5.12, "oxygen_bond_angstrom": 2.273, "share_of_its_oxygens_on_Si": 0.52, "share_of_its_oxygens_on_Hf": 0.33}}, "Si_O_Si_bridges": 42, "oxygens_on_one_Si": 12, "O_O_bonds": 0}, "structure_from_the_learned_potentials": {"cell_angstrom": [10.5, 10.5, 30.0], "elements": "O O O O Si Si O Si Si Si Si O O Si O O O O Si O O O Si O O O Si Si O Si Si Si Si O O O O Si O O O Si O Si O O O O Si O O O O O O Si Si O Si O O O O O Si O O O O Si O O Hf O O O O O O O O O O O O O O Hf O Hf O Hf O O Hf O O O O O Hf Hf O Hf O O O O O Hf O Hf Hf Hf O Hf O Hf O Hf O O O O O O Hf Hf Hf O Hf O O O Hf Hf Hf O O O O Hf Hf O Y O O O O O O Y O O O Mo O Mo O O O O Mo O Y O Mo Y O O", "tags": "11100110101111110100100100100100010101110111101110000011010011101010010111211112112221122211221212112121222222211222121212121112221211212112111211111111111111111111111111", "positions_angstrom": [[1.692, 2.938, 10.433], [0.148, 6.948, 13.198], [1.024, 4.453, 13.708], [1.158, 9.436, 7.291], [10.282, 9.322, 8.097], [6.846, 5.901, 12.376], [3.422, 7.746, 15.355], [3.871, 9.848, 6.605], [1.867, 1.559, 11.278], [7.702, 5.45, 6.557], [4.068, 0.132, 9.489], [4.104, 6.764, 10.765], [1.155, 5.437, 11.18], [9.29, 7.866, 13.218], [4.133, 8.542, 12.711], [0.589, 0.634, 11.508], [6.388, 6.367, 6.358], [0.545, 1.398, 14.705], [8.786, 3.986, 8.95], [4.925, 8.612, 6.435], [10.282, 4.458, 9.266], [4.45, 1.598, 8.927], [5.206, 7.167, 7.118], [6.968, 9.572, 13.28], [5.641, 7.363, 8.683], [8.546, 9.056, 5.517], [4.066, 7.012, 12.371], [4.771, 2.083, 7.414], [7.656, 3.997, 5.822], [1.257, 4.444, 9.898], [1.164, 9.407, 5.679], [3.706, 4.853, 8.014], [9.131, 0.048, 5.92], [4.877, 4.89, 9.147], [3.899, 6.18, 7.078], [8.075, 3.314, 10.235], [9.299, 10.493, 7.55], [8.304, 2.142, 11.357], [3.085, 10.03, 16.688], [5.33, 6.145, 12.961], [9.624, 7.906, 7.637], [9.881, 10.174, 11.031], [2.782, 6.148, 13.022], [6.558, 3.0, 13.38], [5.24, 9.977, 10.337], [0.422, 7.996, 5.271], [2.991, 0.55, 10.684], [6.67, 6.023, 10.765], [5.361, 6.278, 9.85], [3.931, 3.467, 7.182], [6.352, 2.299, 7.281], [4.395, 0.877, 6.37], [0.125, 0.099, 5.214], [2.744, 9.601, 5.42], [9.55, 9.077, 12.171], [2.028, 1.161, 14.264], [9.46, 7.758, 6.001], [8.051, 6.909, 12.762], [7.792, 2.586, 6.628], [8.871, 6.288, 5.781], [4.968, 2.956, 13.397], [8.648, 0.678, 10.713], [8.899, 8.466, 14.726], [8.246, 1.367, 5.638], [3.549, 9.347, 15.277], [8.867, 2.793, 7.839], [2.392, 1.931, 12.808], [2.251, 5.004, 8.712], [7.91, 5.144, 8.162], [1.165, 5.77, 12.77], [3.472, 9.816, 8.193], [10.386, 9.403, 9.695], [1.8, 9.73, 19.064], [6.362, 7.295, 14.946], [1.451, 9.707, 24.784], [7.344, 3.458, 17.24], [8.622, 0.86, 15.816], [1.224, 4.392, 19.49], [3.186, 6.102, 21.094], [6.693, 6.208, 24.786], [2.777, 7.941, 19.2], [5.414, 9.267, 19.64], [1.765, 7.956, 22.967], [9.508, 9.712, 24.734], [9.505, 6.216, 24.741], [5.897, 6.809, 20.028], [8.129, 3.075, 21.185], [5.546, 0.959, 24.355], [4.296, 4.466, 22.773], [8.138, 6.212, 23.264], [7.301, 6.006, 17.959], [9.526, 8.168, 20.653], [4.295, 0.959, 22.768], [7.021, 4.461, 22.971], [0.661, 2.613, 18.301], [7.02, 0.96, 22.97], [3.243, 2.553, 21.038], [4.251, 6.219, 24.732], [8.297, 6.051, 21.136], [4.332, 4.991, 15.733], [5.55, 4.46, 24.358], [4.466, 0.868, 20.66], [7.02, 7.961, 22.973], [3.416, 4.343, 20.11], [1.769, 0.959, 22.966], [9.548, 0.96, 22.78], [9.507, 2.71, 24.735], [6.694, 9.711, 24.786], [1.766, 4.463, 22.961], [2.883, 9.708, 23.25], [4.252, 9.711, 24.723], [8.289, 1.207, 20.42], [4.214, 7.895, 20.637], [0.303, 0.958, 24.361], [9.547, 4.463, 22.781], [5.545, 7.96, 24.359], [8.283, 9.802, 21.168], [0.304, 4.459, 24.362], [8.632, 5.12, 15.415], [0.301, 7.957, 24.365], [0.153, 6.484, 20.272], [1.45, 6.205, 24.784], [3.242, 9.697, 21.123], [1.45, 2.712, 24.778], [5.316, 4.034, 19.779], [3.379, 0.648, 18.979], [6.967, 5.075, 19.89], [2.886, 6.21, 23.253], [8.136, 9.71, 23.262], [4.253, 2.711, 24.722], [9.932, 4.413, 20.69], [6.694, 2.71, 24.782], [10.221, 2.34, 20.049], [0.459, 9.467, 20.454], [8.138, 2.71, 23.261], [1.371, 6.514, 18.617], [2.885, 2.712, 23.248], [8.228, 1.012, 18.323], [6.311, 1.295, 20.261], [9.548, 7.957, 22.78], [5.008, 7.406, 17.362], [3.682, 1.403, 17.124], [6.554, 8.11, 18.506], [4.295, 7.959, 22.77], [9.698, 3.082, 14.451], [7.318, 2.624, 14.755], [9.952, 3.412, 16.904], [2.624, 10.147, 14.16], [7.21, 4.422, 12.895], [7.222, 9.226, 16.76], [0.642, 0.612, 17.97], [5.119, 10.409, 12.392], [3.034, 2.026, 15.254], [5.103, 9.808, 14.981], [3.395, 5.599, 18.407], [3.711, 6.344, 16.663], [9.371, 2.627, 12.429], [6.874, 8.879, 14.93], [1.911, 6.189, 16.6], [10.068, 6.108, 17.524], [2.621, 2.88, 17.887], [0.699, 8.414, 17.916], [8.739, 5.06, 17.141], [6.863, 1.902, 12.157], [3.278, 3.979, 14.052], [5.704, 1.298, 16.881], [7.437, 1.762, 16.803], [9.521, 9.625, 17.161], [8.532, 8.431, 18.884], [8.766, 4.38, 19.102]]}, "structure_after_r2SCAN": {"cell_angstrom": [10.5, 10.5, 30.0], "elements": "O O O O Si Si O Si Si Si Si O O Si O O O O Si O O O Si O O O Si Si O Si Si Si Si O O O O Si O O O Si O Si O O O O Si O O O O O O Si Si O Si O O O O O Si O O O O Si O O Hf O O O O O O O O O O O O O O Hf O Hf O Hf O O Hf O O O O O Hf Hf O Hf O O O O O Hf O Hf Hf Hf O Hf O Hf O Hf O O O O O O Hf Hf Hf O Hf O O O Hf Hf Hf O O O O Hf Hf O Y O O O O O O Y O O O Mo O Mo O O O O Mo O Y O Mo Y O O", "tags": "11100110101111110100100100100100010101110111101110000011010011101010010111211112112221122211221212112121222222211222121212121112221211212112111211111111111111111111111111", "positions_angstrom": [[1.654, 2.895, 10.282], [0.108, 6.953, 13.078], [1.164, 4.587, 13.779], [1.158, 9.436, 7.291], [10.282, 9.322, 8.097], [6.819, 5.972, 12.378], [3.577, 8.191, 15.269], [3.871, 9.848, 6.605], [1.915, 1.624, 11.253], [7.702, 5.45, 6.557], [4.087, 0.132, 9.489], [4.094, 6.831, 10.75], [1.225, 5.362, 11.192], [9.295, 7.91, 13.115], [4.263, 8.662, 12.674], [0.673, 0.662, 11.557], [6.388, 6.367, 6.358], [0.684, 1.494, 14.628], [8.786, 3.986, 8.95], [4.925, 8.612, 6.435], [10.271, 4.498, 9.258], [4.45, 1.598, 8.927], [5.206, 7.167, 7.118], [7.08, 9.759, 13.174], [5.641, 7.363, 8.683], [8.546, 9.056, 5.517], [4.086, 7.15, 12.338], [4.771, 2.083, 7.414], [7.656, 3.997, 5.822], [1.251, 4.43, 9.865], [1.164, 9.407, 5.679], [3.706, 4.853, 8.014], [9.131, 0.048, 5.92], [4.855, 4.9, 9.169], [3.899, 6.18, 7.078], [8.102, 3.364, 10.266], [9.299, 10.493, 7.55], [8.39, 2.239, 11.417], [3.27, 10.503, 16.602], [5.276, 6.169, 12.964], [9.624, 7.906, 7.637], [9.954, 10.25, 11.019], [2.759, 6.377, 12.987], [6.609, 3.101, 13.407], [5.281, 10.013, 10.326], [0.422, 7.996, 5.271], [3.046, 0.592, 10.709], [6.63, 6.041, 10.773], [5.337, 6.298, 9.848], [3.931, 3.467, 7.182], [6.352, 2.299, 7.281], [4.395, 0.877, 6.37], [0.125, 0.099, 5.214], [2.744, 9.601, 5.42], [9.575, 9.111, 12.082], [2.189, 1.503, 14.191], [9.46, 7.758, 6.001], [8.002, 7.013, 12.703], [7.792, 2.586, 6.628], [8.871, 6.288, 5.781], [5.025, 3.021, 13.452], [8.749, 0.796, 10.747], [8.974, 8.562, 14.593], [8.246, 1.367, 5.638], [3.798, 9.785, 15.247], [8.867, 2.793, 7.839], [2.44, 2.212, 12.703], [2.251, 5.004, 8.712], [7.91, 5.144, 8.162], [1.198, 5.827, 12.742], [3.472, 9.816, 8.193], [10.437, 9.478, 9.681], [1.969, 10.263, 19.13], [6.395, 7.583, 14.892], [1.597, 10.264, 24.728], [7.563, 3.834, 17.23], [8.939, 1.392, 15.919], [1.374, 4.963, 19.468], [3.362, 6.626, 21.024], [6.84, 6.766, 24.73], [2.929, 8.472, 19.182], [5.57, 9.766, 19.556], [1.912, 8.514, 22.911], [9.655, 10.269, 24.678], [9.651, 6.773, 24.685], [6.055, 7.312, 19.94], [8.244, 3.661, 21.109], [5.692, 1.516, 24.299], [4.442, 5.024, 22.718], [8.284, 6.77, 23.209], [7.454, 6.449, 17.855], [9.648, 8.706, 20.608], [4.442, 1.517, 22.713], [7.167, 5.018, 22.915], [0.883, 3.177, 18.345], [7.166, 1.518, 22.914], [3.388, 3.088, 20.973], [4.398, 6.776, 24.676], [8.44, 6.587, 21.071], [4.395, 5.382, 15.721], [5.696, 5.018, 24.302], [4.607, 1.424, 20.612], [7.166, 8.518, 22.917], [3.581, 4.86, 19.998], [1.915, 1.516, 22.911], [9.694, 1.518, 22.724], [9.654, 3.268, 24.68], [6.84, 10.268, 24.731], [1.912, 5.02, 22.905], [3.03, 10.266, 23.195], [4.399, 10.269, 24.668], [8.425, 1.752, 20.396], [4.387, 8.401, 20.583], [0.449, 1.516, 24.306], [9.693, 5.02, 22.726], [5.691, 8.517, 24.303], [8.406, 10.344, 21.12], [0.45, 5.017, 24.306], [8.777, 5.399, 15.352], [0.447, 8.515, 24.309], [0.296, 7.044, 20.227], [1.596, 6.763, 24.729], [3.382, 10.236, 21.062], [1.596, 3.27, 24.722], [5.479, 4.549, 19.676], [3.552, 1.138, 18.928], [7.135, 5.573, 19.804], [3.032, 6.768, 23.197], [8.282, 10.268, 23.207], [4.399, 3.269, 24.667], [10.083, 4.995, 20.655], [6.84, 3.268, 24.726], [10.37, 2.908, 20.042], [0.559, 10.04, 20.459], [8.284, 3.268, 23.205], [1.517, 7.074, 18.566], [3.031, 3.269, 23.193], [8.337, 1.419, 18.334], [6.454, 1.838, 20.236], [9.694, 8.515, 22.725], [5.133, 7.891, 17.289], [3.783, 1.898, 17.096], [6.682, 8.608, 18.413], [4.441, 8.516, 22.715], [9.854, 3.216, 14.517], [7.349, 2.79, 14.81], [10.232, 3.95, 16.907], [3.003, 10.588, 14.031], [7.231, 4.524, 12.923], [7.441, 9.636, 16.625], [0.899, 1.184, 17.989], [5.169, 10.556, 12.372], [3.017, 2.486, 15.243], [5.35, 10.152, 14.929], [3.52, 6.146, 18.347], [3.842, 6.822, 16.586], [9.44, 2.774, 12.485], [7.084, 9.106, 14.832], [2.035, 6.775, 16.564], [10.184, 6.699, 17.394], [2.88, 3.439, 17.984], [0.85, 8.974, 17.968], [8.945, 5.533, 17.073], [6.954, 1.993, 12.22], [3.49, 4.345, 14.013], [5.78, 1.76, 16.923], [7.538, 2.169, 16.778], [9.696, 10.195, 17.255], [8.645, 8.928, 18.852], [8.964, 4.928, 19.03]]}, "run_times": ["melt and quench of 2 cells with the learned potential PET-MAD, 64 runs (170 atoms): 2,051 to 5,493 s each on 4 vCPUs (AMD EPYC, Intel Xeon).", "r²SCAN relaxation, 128 runs (170 atoms): 131 to 1,350 s each on 16 vCPUs (AMD EPYC, Intel Xeon).", "HSE06 single point, 4 runs (170 atoms): 487 to 845 s each on 16 vCPUs (AMD EPYC, Intel Xeon)."]}